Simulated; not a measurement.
{"formula": "Sc6SeO12", "space_group": "R-3", "property": "orbital make-up of the electronic states", "method": {"name": "r²SCAN, with Löwdin's projections of the states", "program": "our DFT code", "known_error": "In our tests on 61 crystals, our DFT code and VASP agreed within 0.05 eV on a centre and 1 point on a share nine times in ten, but another choice of orbitals often changes a share by 10 to 60% of itself, and typically moves a centre by 0.1 eV, or by 0.3 for an early metal's d and 0.7 for a metal's p."}, "notes": ["Our DFT code projects the states on free atoms' orbitals, made orthogonal by Löwdin's method, and our own script averages over energy, so counts and shares are approximate.", "A shell's centre is the mean energy of the middle 80% of its filled states, over all its element's atoms, and its marks are the means around their 10% and 90% points. Its count includes its share of the bonds, so a formally empty shell has one too.", "What a shell has below the lowest energy that is counted, as in the 2s bands of N, O and F, is left out, so its count can be short.", "Energies are from the valence-band top, and states are counted down to −12 eV. A shell may have gaps between its marks, so its centre is a mean and needn't be a level. Weight in a distant band can pull a mark far out, and the centre too.", "The shares of the highest filled and the lowest empty state are means over any states that are degenerate with them. Those within 0.3 eV can differ, since a flatter band nearby can outweigh that state.", "The rest of the states lies in shells that aren't named, such as most elements' outer s, or in no orbital, as between the atoms. At the lowest empty state it is so large that the named shells are a poor description. Most metals' empty p shells aren't projected on, so their neighbours' counts and shares take in part of that weight.", "The d shell of Sc is wide enough to take in part of the neighbours' states, so its weight in the filled states can be too high.", "These states are calculated without spin–orbit coupling, which would split Se 4p.", "The remaining notes are on the crystal's structure and ground state.", "The gap in r²SCAN is typically 20 to 30% too narrow, by our tests."], "structure": {"cell": {"a": 9.091, "c": 8.712}, "sites": [["Sc", "18f", 0.0406, 0.2545, 0.6417], ["Se", "3a", 0, 0, 0], ["O", "18f", 0.0283, 0.2225, 0.3993], ["O", "18f", 0.0399, 0.1841, 0.8875]], "relaxed_in": "r²SCAN", "starting_structure": "a calculated one from the Alexandria database"}, "values": {"filled_shells": {"Sc 3d": {"electrons_per_atom": 1.2, "centre_eV": -2.37, "lower_mark_eV": -4.1, "upper_mark_eV": -0.8}, "Se 4p": {"electrons_per_atom": 1.4, "centre_eV": -6.05, "lower_mark_eV": -6.3, "upper_mark_eV": -5.1}, "O 2p": {"electrons_per_atom": 4.9, "centre_eV": -1.99, "lower_mark_eV": -4.5, "upper_mark_eV": -0.4}}, "shares_within_0.3_eV_of_the_valence_band_top_percent": {"O 2p": 94, "Sc 3d": 4, "the rest": 2}, "shares_within_0.3_eV_of_the_conduction_band_bottom_percent": {"O 2p": 46, "Sc 3d": 18, "the rest": 36}, "shares_of_the_highest_filled_state_percent": {"O 2p": 96, "Sc 3d": 2, "the rest": 2}, "shares_of_the_lowest_empty_state_percent": {"O 2p": 44, "Sc 3d": 14, "the rest": 41}}, "ground_state": {"method": "r²SCAN", "program": "our DFT code", "energy_above_hull_meV_per_atom": 2, "magnetic_order": "none"}, "run_times": {"this_property": ["Our DFT code, r²SCAN single point with density of states (19 atoms, 5×5×5 k-mesh, 10×10×10 k-mesh for the density of states): 26 s on 16 vCPUs (AMD EPYC)."]}}